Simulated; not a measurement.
{"formula": "YbSe", "space_group": "Fm-3m", "property": "the elastic constants, and the bulk, shear and Young's moduli", "method": {"name": "small strains, starting from the crystal as relaxed in r²SCAN+rVV10", "program": "our DFT code", "run_in": "r²SCAN+rVV10", "as_run": ["Our DFT code strained the relaxed crystal, in r²SCAN+rVV10."], "in_general": "The cell is strained slightly along each independent direction, its atoms are relaxed, and the elastic constants are read from the stresses, in the ground state's own method and magnetic order. The moduli are Hill's means for a dense polycrystal at 0 K. They say how a perfect crystal gives at first, and nothing of when it yields or breaks. Our DFT code, VASP or ABINIT gives the forces and stresses, and our own scripts fit the constants to them. Outside our DFT code they also relax the atoms, and they correct VASP's stress for its cutoff."}, "notes": ["Our DFT code strained the relaxed crystal, in r²SCAN+rVV10."], "values": {"bulk_modulus_in_GPa": 60, "shear_modulus_in_GPa": 46, "Young's_modulus_in_GPa": 110}, "structure": {"cell": {"a": 5.783}, "sites": [["Yb", "4a", 0, 0, 0], ["Se", "4b", 0.5, 0.5, 0.5]], "relaxed_in": "r²SCAN+rVV10", "starting_structure": "a measured one from the Crystallography Open Database"}, "notes_on_the_results": {"notes": ["Elastic constants in GPa (atoms relaxed under strains of about 2%): C₁₁ = 160, C₁₂ = 9.6, C₄₄ = 32.8.", "A polycrystal, by Hill's mean: bulk modulus 59.7 GPa, shear modulus 46.1 GPa, Young's modulus 110 GPa, Poisson's ratio 0.19."]}, "run_times": {"this_calculation": ["Our DFT code, r²SCAN+rVV10 relaxation in a fixed cell for the elastic constants, 2 runs (2 atoms, 20×20×20 k-mesh, 1 step): 12 to 13 s each on 16 vCPUs (AMD EPYC)."]}}